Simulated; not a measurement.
{"formula": "SrMgAgSn2", "space_group": "I-4m2", "property": "optical response and colour of a metal", "method": {"name": "r²SCAN", "program": "dft", "known_error": "In our tests on 21 metals, its reflectance near 633 nm missed the measured one by 4 percentage points in the median, but by 19 to 28 in copper, TiN and AuAl₂, and in an earlier test by 38 in VN."}, "notes": ["The spectrum is that of independent particles, without local fields or spin–orbit coupling. The free electrons' damping isn't calculated, but taken as 0.1 eV. The transitions between bands are smeared by 0.1 eV, and their lifetimes, which would smooth peaks and dips, are left out.", "A reflectance is a flat surface's at normal incidence, and the colour is that of its mirror reflection in daylight. They and ε are means over polarisations. The film is free-standing and has that mean ε, and the sunlight is AM1.5G. The sphere is far smaller than the wavelength, and a value for a range is a mean over photon energy. The dip is the lowest clear local minimum from 390 to 750 nm, and its place is only rough.", "r²SCAN puts the filled d bands of Ag too high, so any transitions from them begin too low, in a true metal by some tenths of an eV.", "The lowest plasmon is taken as the first energy at which ε₁ rises through zero with an ε₂ under 2, or under 5 if that zero is sharp. The strongest peak of energy loss can lie far higher. Over 8 eV ε₁ often grazes zero, so the plasmon can be many eV wide, and another zero could have counted. Its energy hasn't been tested against measurement."], "structure": {"cell": {"a": 4.648, "c": 12.288}, "sites": [["Sr", "2a", 0, 0, 0], ["Mg", "2c", 0, 0.5, 0.25], ["Ag", "2d", 0, 0.5, 0.75], ["Sn", "4e", 0, 0, 0.3848]], "relaxed_in": "r²SCAN", "starting_structure": "a calculated one from the Open Quantum Materials Database"}, "values": {"unscreened_plasma_energy_of_free_electrons_eV": 4.16, "least_unscreened_plasma_energy_over_polarisations_eV": 3.47, "polarisation_of_plasmon_and_onset": "across c", "lowest_plasmon_eV": 11.98, "interband_onset_eV": null, "reflectance_percent": {"450 nm": 45, "550 nm": 48, "633 nm": 44, "650 nm": 43}, "permittivity_at_633_nm": {"ε1": 3.8, "ε2": 16}, "dip_in_reflectance": {"wavelength_nm": 410, "reflectance_percent": 42}, "interband_ε2": {"0.5 eV": 8.7, "0.75 eV": 7.5, "1 eV": 9.5, "1.25 eV": 12, "1.5 eV": 20, "2 eV": 16, "3 eV": 12, "5 eV": 5.9}, "colour_CIELAB": {"L*": 75, "a*": -4, "b*": 2, "C*": 5}, "sunlight_absorbed_by_an_opaque_piece_percent": 51, "daylight_through_a_10_nm_film_percent": 28, "width_of_hyperbolic_range_eV": 0.29, "absorption_of_a_small_sphere_in_water_um2_per_um3": {"400 to 700 nm": 14, "700 to 1350 nm": 8.9}, "mean_interband_ε2_from_800_to_2500_nm": 11}, "ground_state": {"method": "r²SCAN", "program": "dft", "energy_above_hull_meV_per_atom": 0, "magnetic_order": "none"}, "notes_on_the_results": {"notes": ["The free electrons' plasma energy is 4.16 eV (4.5 across c and 3.5 along c). The plasmon is given for light polarised across c, where the crystal conducts best. That polarisation's ε₁ first rises through zero at 1.22 eV, but with an ε₂ of 6.0 that is too damped to count as a plasmon. The lowest zero that is sharp, or has little loss, is the plasmon at 11.98 eV.", "Up to 8 eV, the mean ε₂ of the transitions between bands has local peaks of 21 at 1.6 eV and 15 at 3.4 eV. For light polarised across c, the ε₂ of the transitions between bands is already over 1 at 0.3 eV, the lowest energy that is looked at, so no onset is given. A clear window, in which it stays under 1 just above the plasmon, is looked for only where the plasmon lies under 5 eV.", "At 633 nm, by axis, ε is 8.8 + 8.5i across c and −6.2 + 31i along c. Depending on the polarisation, it reflects 34% across c and 64% along c, a contrast of 30 points.", "Between 0.5 and 5 eV, a small sphere of it in water absorbs with its most prominent peak at 1.14 eV, where its cross-section for each volume is 14 μm² per μm³ and ε is −2.5 + 6.1i for the polarisation that absorbs most. By 5 eV that cross-section has risen further, to 94. The sphere's plasmon needs ε₁ near −3.5 and a small ε₂.", "From 0.73 eV to 1.02 eV the crystal is hyperbolic: ε₁ is negative for one polarisation and positive for another, and in both larger in size than ε₂. The loss matters least at 0.88 eV, where ε is −14 + 8.2i across c and 22 + 15i along c. Its lower end is set by the positive ε₁, and just beyond it ε is 11 + 12i along c. Its upper end is set by the negative ε₁, and just beyond it ε is −6.5 + 6.7i across c."]}, "run_times": {"this_property": ["r²SCAN single point with independent-particle optics (5 atoms, 512 k-points, 42 empty bands, k·p interpolation between the k-points): 6.3 min on 4 vCPUs (AMD EPYC)."]}}